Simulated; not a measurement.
{"formula": "SmPdGa", "space_group": "Pnma", "property": "plasma frequency and Fermi velocity", "method": {"name": "r²SCAN", "program": "Our DFT code and BoltzTraP2 26.3.1", "known_error": "In our tests on 28 metals, its plasma frequencies missed the measured ones by 13% in the median and were mostly too high, most of all in the magnets Fe and FeSn, at 1.7 and 2.6 times the measured."}, "notes": ["BoltzTraP2 interpolated the bands from 959 irreducible k-points. The sums over the Fermi surface are at 300 K, without spin–orbit coupling. The plasma frequency is Drude's, unscreened. All electrons are taken to have one mean free path λ, which isn't calculated. Correlations that make electrons heavier are left out.", "The remaining notes are on the crystal's structure and ground state.", "Sm is calculated as trivalent, with its 4f electrons held in the core, so their moment and levels are left out. Its PAW file is pslibrary's, regenerated with an added f projector that was set by agreement with VASP."], "caution": "The crystal's structure or ground state is in some doubt; see the notes after the results.", "values": {"plasma_frequency_eV": 3.41, "rms_fermi_velocity_1e5_m_per_s": 3.98, "resistivity_times_mean_free_path_1e-16_ohm_m2": 18.2, "lowest_plasma_frequency_eV": 2.79, "highest_plasma_frequency_eV": 3.8, "resistivity_times_mean_free_path_along_best_axis_1e-16_ohm_m2": 14.9, "resistivity_times_mean_free_path_along_worst_axis_1e-16_ohm_m2": 26.7}, "structure": {"cell": {"a": 7.096, "b": 4.502, "c": 7.617}, "sites": [["Sm", "4c", 0.0198, 0.25, 0.1981], ["Pd", "4c", 0.2889, 0.25, 0.9059], ["Ga", "4c", 0.1754, 0.25, 0.5779]], "relaxed_in": "r²SCAN", "starting_structure": "a calculated one from the Materials Project"}, "ground_state": {"method": "r²SCAN", "program": "our DFT code", "energy_above_hull_meV_per_atom": 0, "magnetic_order_without_4f_moments": "none"}, "notes_on_the_results": {"notes": ["The plasma frequency is 3.80 eV along b, 3.56 along a and 2.79 along c, with a root mean square of 3.41. On their own k-mesh, these sums have 0.57 states per eV and atom at the Fermi level.", "The resistivity times λ is 14.9 × 10⁻¹⁶ Ω m² along b, 16.6 along a and 26.7 along c, with a harmonic mean of 18.2.", "The remaining notes are on the crystal's structure and ground state.", "Learned potentials relaxed some other structures of this formula and put them higher, and DFT didn't calculate them, so one may still be lower."]}, "run_times": {"this_property": ["Our DFT code, r²SCAN single point with band energies, 7 runs (12 atoms, 180 k-points): from 13 s (bands at 69 k-points) to 42 s (bands at 959 k-points) on 16 vCPUs (AMD EPYC), summing to 2.6 min.", "BoltzTraP2, band interpolation and Boltzmann transport, 4 runs (12 atoms, 8 bands): from 3 s (156 irreducible k-points) to 8 s (959 irreducible k-points) on 4 vCPUs (AMD EPYC), summing to 20 s.", "Together these used 43 vCPU-minutes."]}}